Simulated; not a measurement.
{"material": "amorphous SiO₂/largely crystalline HfO₂ with an oxide layer of 50% Dy and 50% Ge", "family": "dipole layers between amorphous silica and largely crystalline hafnia", "design": {"dopant": "Ge", "codopant": "Dy", "share": 50}, "added_cations_1e14_per_cm2": {"Dy": 3.63, "Ge": 3.63}, "method": "Learned potentials made this structure. NEP89 quenched the two films, and PET-MAD relaxed them, and then, with every mass set to 25 u, melted the middle of the stack at 5000 K, held it at 3200 K for 4.5 ps, cooled it to 1400 K in 9 ps and then to 100 K, and relaxed it. r²SCAN in our DFT code at 500 eV (PAW, Γ point, dipole correction) then relaxed it for up to 12 steps, towards 0.12 eV/Å. Atoms tagged 0 stayed where the potentials put them, and those tagged 2 moved as one body. The undoped stacks' and crystalline oxides' values were calculated beforehand in our DFT code, with the same PAW files. A threshold shift is the vacuum step of a blank, which is the same stack with a layer of HfO₂, less this stack's. The learned potential is poor for open 4f shells, so it melted Y in place of Dy, and only the DFT relaxation tells the two apart. There Dy is trivalent, with its 4f electrons held in the core, so their levels are left out of the gap.", "check_against_measurements": "This method missed its check: for six elements, differences between mean shifts were 0.32 V off, where 0.25 was allowed and predicting no change gives 0.44. That supports a large change's direction, and not its size. The other quantities are unchecked. Measured with Dy alone, in other stacks: about −0.25 V from a 1 nm cap, of which an unknown share reached the interface (Van Elshocht et al., Journal of Vacuum Science and Technology B 27, 209, 2009). No measured shift was compared for Ge.", "limits": "There is no silicon channel, gate metal or fixed charge, and the layer was put at the interface by hand. The potentials have no explicit long-range electrostatics. PET-MAD's energies favour large dipoles more than r²SCAN's do, so it probably exaggerates differences between layers. The slab's free faces can set its gap. The melt's height is fixed by an assumed volume for each oxide, which the added thickness mostly repeats.", "note": "This is one small glass. Its step scatters from glass to glass by 0.6 to 1.2 V, depending on the layer, so only the mean of many is a prediction. A state's shares are as our DFT code divides it among the atoms, and another division would give other shares.", "caution": "Some of these results are doubtful; see the notes after them.", "zero_of_the_shifts": "The blank only adds HfO₂ to HfO₂, which should shift nothing, yet its vacuum step lies 0.26 ± 0.05 V from that of the stack with no layer, for an unknown cause. So the zero of these shifts is unsure by about that much, and those from the blank were mostly more negative than the measured ones. This layer's mean shift is negative from the blank and positive from the stack with no layer, so the calculation doesn't show which way it moves a threshold.", "threshold_shift_of_all_cells_V": {"mean": -0.188, "standard_error": 0.068, "cells": 127, "mean_from_the_stack_with_no_layer": 0.074}, "r2SCAN": {"vacuum_step_hafnia_less_silica_eV": -0.858, "slab_gap_eV": 3.981, "highest_filled_state_shares": {"O": 0.95, "Si": 0.01, "Hf": 0.01, "Ge": 0.01, "Dy": 0.02}, "lowest_empty_state_shares": {"O": 0.38, "Si": 0.0, "Hf": 0.62, "Ge": 0.0, "Dy": 0.0}, "threshold_shift_V": -0.692, "largest_force_left_eV_per_angstrom": 0.084, "dopants": {"Dy": {"effective_coordination_number": 5.35, "oxygen_bond_angstrom": 2.29, "share_of_its_oxygens_on_Si": 0.42, "share_of_its_oxygens_on_Hf": 0.37}, "Ge": {"effective_coordination_number": 4.05, "oxygen_bond_angstrom": 1.781, "share_of_its_oxygens_on_Si": 0.12, "share_of_its_oxygens_on_Hf": 0.65}}, "Si_O_Si_bridges": 45, "oxygens_on_one_Si": 6, "O_O_bonds": 0}, "structure_from_the_learned_potentials": {"cell_angstrom": [10.5, 10.5, 29.0], "elements": "O O Si O O O O O O O Si O O O Si Si O O Si Si O O Si Si O O Si O Si Si O Si Si Si Si Si O Si Si O Si O Si O O O O O Si O O O O O O Si O O O O O O O Si O O Si O O O O O Hf O O Hf O O O O O Hf Hf Hf O Hf O O O O Hf O O O Hf O O Hf Hf O O O O O O O Hf O O O Hf Hf Hf O O O O O O O O Hf O O O Hf Hf Hf O Hf O Hf O O Hf O O O O Hf Hf Hf O O O O Ge Dy O O O Dy O O Ge Dy O O O Ge Ge O O Dy O O", "tags": "0101110100101101000010010111110001110000000001010000111101111101111110002112122122111122222122111122112112122111211221212211211212222112112212211111111111111111111111", "positions_angstrom": [[8.918, 8.432, 8.313], [3.349, 0.068, 12.187], [9.775, 1.052, 7.079], [8.072, 10.146, 10.11], [9.969, 8.109, 10.804], [5.666, 0.522, 10.952], [4.837, 8.443, 7.911], [2.315, 5.303, 14.174], [6.283, 1.078, 8.527], [0.777, 1.049, 6.492], [6.628, 7.803, 12.004], [5.702, 6.305, 5.482], [0.849, 0.299, 11.062], [4.922, 6.7, 9.909], [7.134, 6.383, 6.355], [1.736, 10.224, 12.324], [3.78, 4.45, 5.227], [2.109, 9.531, 5.367], [1.842, 8.138, 6.208], [5.511, 2.351, 7.881], [1.615, 8.599, 12.277], [2.535, 3.349, 7.181], [4.111, 5.93, 5.878], [7.748, 3.798, 10.236], [6.579, 3.515, 7.658], [1.327, 0.188, 13.812], [0.442, 1.438, 9.963], [3.917, 5.104, 11.575], [0.499, 7.45, 11.942], [8.674, 8.616, 9.923], [4.159, 5.885, 7.502], [8.142, 3.76, 7.38], [2.794, 3.078, 8.75], [1.397, 4.085, 13.642], [2.366, 4.913, 11.13], [9.597, 3.157, 12.218], [8.94, 2.442, 6.78], [2.239, 0.499, 6.065], [9.228, 8.556, 6.722], [8.087, 7.658, 5.953], [5.133, 6.892, 8.345], [8.111, 5.044, 6.355], [3.501, 2.99, 5.916], [4.367, 2.756, 8.95], [4.866, 2.257, 6.407], [10.309, 2.668, 10.824], [2.849, 6.98, 5.559], [6.289, 4.498, 10.279], [3.508, 9.333, 8.24], [3.264, 0.193, 7.346], [6.653, 6.576, 7.897], [2.259, 8.384, 7.777], [7.44, 7.776, 10.591], [1.355, 6.186, 11.296], [1.937, 3.713, 12.144], [4.485, 9.954, 11.203], [0.204, 7.961, 6.265], [2.37, 4.4, 9.599], [7.582, 2.205, 10.415], [6.163, 6.248, 12.226], [5.29, 8.718, 11.913], [9.234, 1.942, 13.151], [8.663, 4.085, 8.891], [6.938, 0.801, 9.994], [3.658, 9.632, 9.825], [8.471, 4.236, 11.64], [5.325, 5.568, 11.001], [1.839, 1.888, 9.277], [4.573, 6.317, 16.229], [9.102, 10.183, 6.47], [2.8, 1.732, 5.134], [9.939, 0.973, 8.699], [10.297, 8.049, 23.439], [2.949, 2.126, 18.793], [6.842, 0.318, 18.35], [6.796, 2.801, 23.442], [4.818, 0.886, 16.371], [1.55, 4.095, 23.813], [3.297, 1.326, 22.052], [5.07, 7.912, 20.026], [10.295, 9.301, 21.856], [3.297, 2.8, 23.44], [8.646, 1.259, 18.525], [10.209, 9.022, 19.562], [3.016, 9.05, 15.445], [8.733, 6.566, 17.671], [8.547, 1.656, 23.866], [3.297, 6.577, 22.054], [6.798, 6.576, 22.053], [8.545, 9.344, 23.814], [8.547, 5.464, 22.341], [8.577, 10.401, 20.209], [10.298, 6.579, 22.05], [1.546, 1.654, 23.864], [4.983, 1.266, 18.42], [3.278, 5.162, 18.271], [8.298, 7.261, 15.758], [10.121, 4.046, 19.819], [3.297, 8.05, 23.441], [5.046, 1.654, 23.865], [1.554, 4.932, 20.171], [3.233, 7.703, 18.201], [10.296, 1.327, 22.053], [6.339, 9.412, 15.185], [5.041, 5.256, 20.14], [5.047, 6.904, 23.866], [4.702, 9.315, 16.398], [6.796, 9.3, 21.857], [10.296, 4.051, 21.859], [9.42, 9.599, 15.023], [6.687, 9.154, 19.63], [1.568, 6.471, 18.443], [6.798, 8.049, 23.44], [8.39, 2.796, 19.759], [1.603, 0.001, 19.929], [5.042, 4.095, 23.814], [8.543, 4.096, 23.816], [1.42, 7.898, 19.949], [6.797, 1.327, 22.054], [5.044, 0.014, 20.206], [8.549, 6.904, 23.866], [5.047, 0.214, 22.341], [8.42, 8.001, 19.232], [10.2, 10.491, 18.2], [3.296, 4.05, 21.856], [3.435, 3.874, 19.761], [6.81, 4.15, 19.625], [1.545, 0.214, 22.338], [3.755, 10.134, 18.143], [5.046, 5.464, 22.341], [5.046, 9.344, 23.814], [8.545, 0.215, 22.341], [6.796, 4.049, 21.858], [1.747, 6.31, 16.38], [4.976, 6.57, 18.298], [1.545, 9.345, 23.812], [0.215, 2.354, 18.921], [8.51, 5.235, 20.283], [3.297, 9.299, 21.856], [10.297, 2.8, 23.442], [3.324, 9.012, 19.752], [1.546, 5.465, 22.341], [1.545, 6.904, 23.866], [10.269, 5.398, 18.37], [6.902, 5.745, 18.282], [7.234, 3.829, 14.662], [1.408, 1.12, 18.466], [8.457, 5.596, 14.156], [5.204, 2.791, 19.768], [0.037, 7.83, 17.684], [5.97, 8.319, 17.75], [10.159, 1.222, 14.942], [8.764, 2.027, 16.559], [8.76, 4.894, 16.373], [7.686, 3.46, 16.286], [1.044, 8.213, 15.261], [1.494, 1.01, 16.709], [7.65, 7.984, 13.261], [10.36, 7.108, 13.403], [3.173, 5.307, 15.823], [7.893, 8.768, 14.892], [3.529, 3.616, 15.959], [10.278, 4.341, 13.252], [3.013, 1.621, 15.329], [6.667, 3.108, 17.707], [1.287, 2.794, 14.566]]}, "structure_after_r2SCAN": {"cell_angstrom": [10.5, 10.5, 29.0], "elements": "O O Si O O O O O O O Si O O O Si Si O O Si Si O O Si Si O O Si O Si Si O Si Si Si Si Si O Si Si O Si O Si O O O O O Si O O O O O O Si O O O O O O O Si O O Si O O O O O Hf O O Hf O O O O O Hf Hf Hf O Hf O O O O Hf O O O Hf O O Hf Hf O O O O O O O Hf O O O Hf Hf Hf O O O O O O O O Hf O O O Hf Hf Hf O Hf O Hf O O Hf O O O O Hf Hf Hf O O O O Ge Dy O O O Dy O O Ge Dy O O O Ge Ge O O Dy O O", "tags": "0101110100101101000010010111110001110000000001010000111101111101111110002112122122111122222122111122112112122111211221212211211212222112112212211111111111111111111111", "positions_angstrom": [[8.918, 8.432, 8.313], [3.316, 0.118, 12.14], [9.775, 1.052, 7.079], [8.062, 10.161, 10.115], [9.912, 8.095, 10.742], [5.655, 0.526, 10.957], [4.837, 8.443, 7.911], [2.234, 5.346, 13.859], [6.283, 1.078, 8.527], [0.777, 1.049, 6.492], [6.564, 7.806, 11.852], [5.702, 6.305, 5.482], [0.815, 0.286, 10.959], [4.866, 6.691, 9.899], [7.134, 6.383, 6.355], [1.704, 10.218, 12.201], [3.78, 4.45, 5.227], [2.109, 9.531, 5.367], [1.842, 8.138, 6.208], [5.511, 2.351, 7.881], [1.621, 8.602, 12.104], [2.535, 3.349, 7.181], [4.111, 5.93, 5.878], [7.675, 3.812, 10.18], [6.579, 3.515, 7.658], [1.244, 0.242, 13.632], [0.423, 1.468, 9.93], [3.876, 5.062, 11.56], [0.491, 7.453, 11.824], [8.63, 8.628, 9.892], [4.159, 5.885, 7.502], [8.142, 3.76, 7.38], [2.794, 3.078, 8.75], [1.27, 4.122, 13.473], [2.329, 4.91, 11.069], [9.504, 3.188, 12.115], [8.94, 2.442, 6.78], [2.239, 0.499, 6.065], [9.228, 8.556, 6.722], [8.087, 7.658, 5.953], [5.133, 6.892, 8.345], [8.111, 5.044, 6.355], [3.501, 2.99, 5.916], [4.367, 2.756, 8.95], [4.866, 2.257, 6.407], [10.244, 2.692, 10.746], [2.849, 6.98, 5.559], [6.209, 4.487, 10.198], [3.508, 9.333, 8.24], [3.264, 0.193, 7.346], [6.653, 6.576, 7.897], [2.259, 8.384, 7.777], [7.338, 7.784, 10.423], [1.328, 6.192, 11.167], [1.845, 3.668, 12.002], [4.458, 9.975, 11.179], [0.204, 7.961, 6.265], [2.385, 4.435, 9.529], [7.543, 2.225, 10.4], [6.153, 6.239, 12.15], [5.212, 8.692, 11.839], [9.116, 1.983, 13.038], [8.663, 4.085, 8.891], [6.923, 0.808, 10.0], [3.631, 9.66, 9.809], [8.376, 4.288, 11.566], [5.264, 5.537, 10.968], [1.834, 1.907, 9.274], [4.466, 6.356, 15.823], [9.102, 10.183, 6.47], [2.8, 1.732, 5.134], [9.939, 0.973, 8.699], [10.115, 8.06, 22.953], [2.782, 2.133, 18.359], [6.667, 0.318, 17.888], [6.615, 2.812, 22.955], [4.673, 0.895, 15.918], [1.368, 4.106, 23.327], [3.115, 1.337, 21.566], [4.902, 7.926, 19.589], [10.113, 9.312, 21.369], [3.115, 2.811, 22.953], [8.48, 1.232, 18.076], [10.048, 9.024, 19.084], [2.928, 9.004, 15.009], [8.553, 6.506, 17.315], [8.365, 1.667, 23.38], [3.115, 6.588, 21.568], [6.616, 6.587, 21.567], [8.364, 9.356, 23.327], [8.365, 5.475, 21.854], [8.412, 10.408, 19.734], [10.116, 6.59, 21.564], [1.364, 1.665, 23.378], [4.834, 1.296, 17.956], [3.125, 5.135, 17.779], [8.134, 7.258, 15.456], [9.946, 4.031, 19.335], [3.115, 8.061, 22.954], [4.865, 1.665, 23.379], [1.385, 4.937, 19.694], [3.061, 7.689, 17.79], [10.114, 1.338, 21.567], [6.262, 9.454, 14.796], [4.845, 5.265, 19.674], [4.866, 6.915, 23.379], [4.578, 9.32, 15.957], [6.614, 9.311, 21.371], [10.114, 4.062, 21.373], [9.35, 9.598, 14.782], [6.514, 9.158, 19.166], [1.404, 6.46, 18.042], [6.616, 8.06, 22.954], [8.21, 2.817, 19.239], [1.422, 0.011, 19.463], [4.861, 4.106, 23.328], [8.362, 4.107, 23.329], [1.25, 7.914, 19.524], [6.615, 1.338, 21.567], [4.872, 0.031, 19.735], [8.367, 6.915, 23.38], [4.865, 0.225, 21.854], [8.249, 8.004, 18.799], [10.02, 10.483, 17.693], [3.115, 4.061, 21.369], [3.265, 3.877, 19.299], [6.61, 4.135, 19.155], [1.364, 0.226, 21.852], [3.614, 10.137, 17.678], [4.865, 5.476, 21.855], [4.864, 9.355, 23.328], [8.364, 0.226, 21.854], [6.615, 4.06, 21.371], [1.618, 6.299, 16.013], [4.813, 6.58, 17.875], [1.363, 9.356, 23.325], [0.041, 2.335, 18.44], [8.349, 5.25, 19.771], [3.115, 9.31, 21.37], [10.115, 2.811, 22.955], [3.164, 9.028, 19.288], [1.364, 5.476, 21.855], [1.364, 6.915, 23.379], [10.135, 5.345, 17.871], [6.705, 5.735, 17.858], [6.937, 3.864, 14.226], [1.279, 1.13, 18.02], [8.239, 5.601, 13.828], [5.014, 2.794, 19.351], [-0.114, 7.816, 17.288], [5.815, 8.316, 17.324], [10.073, 1.206, 14.791], [8.472, 2.023, 16.145], [8.48, 4.842, 15.988], [7.379, 3.431, 15.834], [0.908, 8.22, 15.031], [1.426, 0.955, 16.292], [7.677, 8.022, 12.997], [10.348, 7.139, 13.27], [3.082, 5.312, 15.49], [7.824, 8.797, 14.626], [3.472, 3.617, 15.516], [10.179, 4.412, 13.07], [2.925, 1.638, 14.849], [6.336, 3.112, 17.249], [1.105, 2.872, 14.437]]}, "notes_on_the_results": {"known_limit": "Where our DFT code holds a lanthanide's 4f shell in the core, it uses pslibrary's PAW files with an added f projector. That projector was set by agreement with VASP, so a repeat in VASP isn't wholly independent. "}, "run_times": ["melt and quench of 2 cells with the learned potential PET-MAD, 64 runs (166 atoms): 1,964 to 5,375 s each on 4 vCPUs (AMD EPYC, Intel Xeon).", "r²SCAN relaxation in our DFT code, 128 runs (166 atoms): 105 to 1,311 s each on 16 vCPUs (AMD EPYC, Intel Xeon).", "HSE06 single point in our DFT code, 4 runs (166 atoms): 472 to 553 s each on 16 vCPUs (AMD EPYC)."]}